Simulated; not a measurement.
{"formula": "RbLiBeCl4", "space_group": "P2_1/m", "property": "relaxed structure and formation energy", "method": {"name": "r²SCAN", "program": "dft", "known_error": "On oxides and halides in our tests, it missed measured formation enthalpies by 0.07 eV per atom and volumes by 1% on average. Its competing phases and elements may have used any of our builds. Put on one zero, their energies agreed within 0.13 meV per atom in nine of ten, but about one magnetic run in fifty ended in another state."}, "notes": ["A learned potential took the relaxation's first steps, and DFT finished it. No distortion of lower symmetry was looked for, except any that an order of spins or orbitals brings, so the crystal may be unstable against one.", "The hull is built from a list of measured and predicted phases of these elements, in the same method. Most of those were relaxed by a learned potential and then loosely by DFT, which in a few left the potential's cell as it was.", "A label such as Cl1 counts that element's sites, in the structure's order.", "The formation energy is relative to bcc Rb, bcc Li, hcp Be and Cl₂ molecules.", "Our list of phases has no other structure of this formula, so none was compared.", "The gap of a halide in r²SCAN is typically 25 to 35% too narrow, by our tests."], "values": {"formation_energy_eV_per_atom": -1.97, "energy_above_hull_meV_per_atom": 20, "cohesive_energy_eV_per_atom": 3.59, "band_gap_eV": 5.94, "gap_is_direct": true, "least_direct_gap_eV": 5.94, "density_g_per_cm3": 2.46, "volume_Å3_per_atom": 23.47, "magnetic_order": "none", "dimensions_of_bonding": 3, "is_polar": false, "nearest_neighbours_Å": {"Be–Cl": 2.0, "Li–Cl": 2.35, "Rb–Cl": 3.29}, "neighbours": {"Rb": "11 Cl at 3.29 to 3.86 Å and 1 Be at 3.86 Å", "Li": "5 Cl (1 at 2.35, 2 at 2.57 and 2 at 2.60 Å) [LiCl₅ square pyramid]", "Be": "4 Cl (2 at 2.00 and 2 at 2.06 Å) [BeCl₄ tetrahedron, angles 104 to 115°]", "Cl1": "1 Be at 2.00 Å, 1 Li at 2.35 Å and 1 Rb at 3.29 Å", "Cl2": "1 Be at 2.00 Å and 4 Rb (1 at 3.35, 1 at 3.40 and 2 at 3.46 Å)", "Cl3": "1 Be at 2.06 Å, 2 Li at 2.57 and 2.60 Å and 3 Rb (1 at 3.64, 1 at 3.68 and 1 at 3.86 Å)"}, "shortest_distances_of_other_pairs_Å": {"Li–Be": 2.86, "Li–Li": 3.71}, "lowest_mixture_of_other_formulas": [{"formula": "Li2BeCl4", "space_group": "Pnma", "share_of_atoms": 0.5, "formation_energy_eV_per_atom": -1.901, "structure_is_from": "the Materials Project"}, {"formula": "Rb2BeCl4", "space_group": "Pnma", "share_of_atoms": 0.5, "formation_energy_eV_per_atom": -2.077, "structure_is_by_analogy": true}], "energy_above_that_mixture_meV_per_atom": 20}, "structure": {"cell": {"a": 5.612, "b": 6.865, "c": 8.898, "beta": 106.58}, "sites": [["Rb", "2e", 0.2304, 0.25, 0.3839], ["Li", "2e", 0.6256, 0.25, 0.9989], ["Be", "2e", 0.1286, 0.25, 0.7947], ["Cl", "2e", 0.0444, 0.25, 0.9983], ["Cl", "2e", 0.8353, 0.25, 0.6041], ["Cl", "4f", 0.3535, 0.0132, 0.7922]], "relaxed_in": "r²SCAN", "before_relaxation": {"source": "a calculated one from the Alexandria database", "space_group": "P2_1/m", "cell": {"a": 5.759, "b": 6.953, "c": 9.103, "beta": 107.33}, "sites": [["Rb", "2e", 0.2229, 0.25, 0.3782], ["Li", "2e", 0.6243, 0.25, 0.9921], ["Be", "2e", 0.1267, 0.25, 0.7952], ["Cl", "2e", 0.0358, 0.25, 0.9913], ["Cl", "2e", 0.8413, 0.25, 0.6033], ["Cl", "4f", 0.3481, 0.0154, 0.797]]}}, "notes_on_the_results": {"notes": ["Through its 5 Cl, Li shares edges with 2 Li and 1 Be, and corners with 3 Be. Through its 4 Cl, Be shares an edge with 1 Li, and corners with 3 Li. That count leaves out Rb.", "No moments survive from a start with parallel spins.", "The band gap is direct, at Γ. The valence bands are as high at the zone-boundary point k = (0, 0, 0.5), to within 0.01 eV. Here k is in the reciprocal axes of the conventional cell."]}, "run_times": {"relaxation_and_ground_state": ["The learned potential PET-MAD, first guess at the structure, which DFT may not use (14 atoms): 15 s on 4 vCPUs (AMD EPYC).", "r²SCAN single point (14 atoms, 36 k-points, spin-polarised): 15 s on 4 vCPUs (Intel Xeon).", "r²SCAN single point (14 atoms, 126 k-points): 12 s on 16 vCPUs (Intel Xeon).", "r²SCAN relaxation (14 atoms, 36 k-points, 5 steps): 9 s on 16 vCPUs (Intel Xeon).", "r²SCAN single point with band energies (14 atoms, 36 k-points, bands at 93 k-points): 13 s on 16 vCPUs (Intel Xeon).", "r²SCAN single point with band energies (14 atoms, 36 k-points, bands at 21 k-points): 18 s on 4 vCPUs (Intel Xeon).", "Together these used 12 vCPU-minutes."]}}